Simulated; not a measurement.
{"fragment": "MoBr4", "formula": "MoBr4", "covered_by": "Mo*, 24 in the cell, or 17.7 a nm²", "face": "Mo₃Si(110)", "about": "Part of a network of reactions for the thermal atomic layer deposition of Mo3Si on itself. The slab was cut from the crystal at rev-vdW-DF2's lattice (a = 4.891 Å), and is 6.7 Å thick, with its lowest 44% of atoms held and Si outermost. In rev-vdW-DF2 it had the lowest surface energy of 15 endings of 5 low-index faces that aren't polar, each in its smallest cell, at chemical potentials midway between those of the film's equilibria with its two neighbouring solids. In rev-vdW-DF2's tests of this slab with Cl, CO and an adatom, a finer k-mesh than the energies' moved an energy of adsorption by up to 0.008 eV (0.5%), a wider cell (where the site was the same) by 0.005 eV (0.3%), and more held layers by 0.05 eV (3.1%), where the percentages are of those energies' mean size.", "method": "Plane-wave PAW DFT in our DFT code. rev-vdW-DF2 made the structures and vibrations, from starts that learned potentials proposed, and r²SCAN+rVV10, optB88-vdW and RPBE are single points on those structures. optB88-vdW is close kin to rev-vdW-DF2, so their agreement shows little. RPBE has no dispersion, so it binds large fragments too weakly, to the slab and to each other. A star marks what is adsorbed. Energies are electronic, with no zero-point energy unless they say so. PET-MAD ran with D3 dispersion. The slab is Mo48Si24, with its lowest 32 atoms held, in a cell of 1.35 nm² by 25 Å, with a dipole correction. Its k-mesh is 2×2 shifted for structures and 3×3 shifted for energies, which are extrapolated from a Gaussian smearing of 0.2 eV. Each energy had a search for lower electronic states. rev-vdW-DF2's also tested for a magnet, and the other methods have spin only where it found one. In a bond or a structure the slab's atoms are marked (s) and the layer's (l), and z is from the slab's highest atom under the layer alone. Atoms count as bonded within 1.22 times the sum of their covalent radii plus 0.1 Å, and hollows of different stacking aren't told apart. Wavenumbers are with the slab held still, so by the reduced mass the stretch of a bond to one of its atoms is too low, by up to about half where that atom is much the lighter. The layer is held still too, so the stretch of a heavy atom's bond to one of its light atoms can be several times too low. The layer serves as the surface. Its atoms stay near their places in the lowest arrangement found in which all touch the slab, and none of the slab's moves by over about 1.8 Å. Each energy is taken against that layer alone. Whatever the equation names is added to the whole layer. Whether such a layer would form, or last at a process's temperature, isn't tested here.", "the_layer_alone_in_rev-vdW-DF2": {"copies_by_their_bonds": {"Mo to 3 Mo and 3 Si": 8, "Mo to 2 Mo and 2 Si": 8, "Mo to 1 Si": 8}, "contacts_of_bonding_length_between_copies": {"Mo–Mo": 80}}, "known_errors": ["Against 9 binding energies of H, O and small molecules on Ru, Rh and Ir, derived from measurements, the mean absolute error was 0.33 eV (29% of the mean size) in rev-vdW-DF2, 0.49 (43%) in r²SCAN+rVV10, 0.33 (29%) in optB88-vdW and 0.29 (25%) in RPBE. In rev-vdW-DF2, all of them were too strong. RPBE's error is mostly that of NH₃ and two alkanes, which it binds too weakly or not at all. In rev-vdW-DF2, 7 differences between them of over 0.2 eV (0.61 on average) were 25% off, and 100% had the right sign. So rev-vdW-DF2 missed our pass mark (0.2 eV and 25%, with differences under 50% off and 85% right in sign). Trends between faces are barely tested. No measured case had a halogen, a precursor or a large ligand, or was on Mo or a compound.", "In all 26 whole reactions that were checked against tabulated enthalpies (of metal halides, carbonyls and RuO₄), all four methods put the way from the gaseous precursor to the film too far uphill, by a mean 1.6 to 1.9 eV a molecule (47% to 57% of the mean size). Their spread doesn't show this error, and how it's shared among the steps is unknown.", "That check is of clean faces. Among spectators only two values were checked, water's binding among O on Ru and CO's barrier to burning among O on Rh (with 0.44 of a layer, against the measured 0.5), and the mean absolute error was 0.18 eV (20% of the mean size) in rev-vdW-DF2, 0.33 (37%) in r²SCAN+rVV10, 0.18 (21%) in optB88-vdW and 0.27 (30%) in RPBE. These are too few for a pass.", "A lower arrangement may exist. A fragment that is no step's reactant has seldom had such a start.", "Of 161 random states and tops on covered faces, a search twice as long from another seed found one lower by over 0.1 eV for 29 (18%), by 1.12 eV at most, and only a higher one for 25. It found one for 1 of the 2 that had none.", "In 14 random cases with no spin in the narrower cells, VASP's r²SCAN+rVV10 gave the saddles' heights over their two ends within 0.008 eV of this program's on average (1.0% of their mean size), and 0.04 eV at worst."], "search": "The learned potential PET-MAD relaxed 112 starts, and then 96 changes to the lowest. The starts brought the free molecule down onto the layer, and as that could bond its centre to the surface, 72 more were docked. Another learned potential relaxed the lowest again, with more starts. DFT relaxed 4 of the proposed structures.", "reaction": "MoBr4(g) → MoBr4*", "its_energy_eV": {"covered": {"rev-vdW-DF2": -7.42, "r²SCAN+rVV10": -7.75, "optB88-vdW": -7.3, "RPBE": -5.23, "range": "2.52 eV, 36% of their mean size (0.45 eV without RPBE)", "signs": "agree"}}, "in_rev-vdW-DF2": {"bonded": "Mo to 5 Mo; Br to 2 Mo (×4)", "bonds_to_the_slab_Å": {"Mo1–Mo(l)": [2.35, 2.93, 2.93, 3.34, 3.34], "Br2–Mo(l)": [2.68, 2.75], "Br3–Mo(l)": [2.67, 2.75], "Br4–Mo(l)": [2.67, 2.75], "Br5–Mo(l)": [2.68, 2.75]}, "own_bonds_Å": {"Mo1–Br2": 2.6, "Mo1–Br3": 2.78, "Mo1–Br4": 2.78, "Mo1–Br5": 2.6}, "bader_charge_e": -1.46, "bader_charges_e": {"Mo1": 0.64, "Br2": -0.51, "Br3": -0.54, "Br4": -0.54, "Br5": -0.51}, "work_function_eV": {"the_layer_alone": 4.19, "with_it": 4.17}, "wavenumbers_cm-1": "53 59 61 78 88 102 105 107 122 137 143 156 159 199 227", "structure_Å": "Mo1 0.00 0.00 3.91; Br2 1.52 -2.07 4.35; Br3 2.03 1.76 4.66; Br4 -2.03 -1.76 4.66; Br5 -1.52 2.07 4.35; Mo(l) 2.04 -1.46 1.71; Mo(l) 0.00 0.00 1.56; Mo(l) 0.48 2.59 2.65; Mo(l) -0.48 -2.59 2.65; Mo(l) -2.04 1.46 1.72; Mo(l) 3.41 2.90 2.58; Mo(l) -3.41 -2.90 2.58"}, "notes": ["So that value says nothing of the layer's effect, and isn't given."], "doubts": ["Some of these results are doubtful; see the notes after them."], "notes_on_the_results": {"doubts": ["In rev-vdW-DF2 2 of 4 starts of MoBr4* didn't stay as they were. The lowest of those became MoBr2* + 2 Br*, 1.62 eV below the given state, which may be short-lived.", "On PET-MAD 110 of 112 starts of MoBr4* broke up, so it may split as it lands. Its state is only the lowest that stayed whole."]}, "run_times": ["a search for a fragment's layers with the learned potential PET-MAD (100 atoms): 3,486 s on 16 vCPUs (AMD EPYC).", "anneals by molecular dynamics, and relaxations with a learned potential, and not DFT (96 atoms): 92 s on one shared H100.", "relaxations with a learned potential, and not DFT, 2 runs (96 to 101 atoms): 1 to 28 s each on one shared H100.", "rev-vdW-DF2 relaxation of a slab in our DFT code, 9 runs (96 to 101 atoms): 133 to 845 s each on 16 vCPUs (AMD EPYC, Intel Xeon).", "rev-vdW-DF2 single point on a slab in our DFT code, with a search for lower electronic states, 4 runs (96 to 101 atoms): 31 to 2,081 s each on 16 vCPUs (AMD EPYC, Intel Xeon).", "a search for a fragment's poses with the learned potential PET-MAD (101 atoms): 2,831 s on 16 vCPUs (Intel Xeon).", "r²SCAN+rVV10 single point on a slab in our DFT code, with a search for lower electronic states, 2 runs (96 to 101 atoms): 244 to 339 s each on 16 vCPUs (AMD EPYC, Intel Xeon).", "optB88-vdW single point on a slab in our DFT code, with a search for lower electronic states, 2 runs (96 to 101 atoms): 94 to 159 s each on 16 vCPUs (Intel Xeon).", "RPBE single point on a slab in our DFT code, with a search for lower electronic states, 2 runs (96 to 101 atoms): 129 to 240 s each on 16 vCPUs (Intel Xeon).", "rev-vdW-DF2 force constants of an adsorbate by finite differences in our DFT code (101 atoms): 1,116 s on 16 vCPUs (Intel Xeon)."]}